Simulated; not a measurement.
{"what": "Modifying a surface, as before an etch: added H, on bare Si(111), with adatoms and rest atoms (2×2)", "coverage": "24 H atoms in the cell, which is 15.6 per nm², or 2 for each (1×1) cell of the unreconstructed face", "series": "The coverage changes, through 2, 4, 6, 8, 12, 16, 18 and 24 in the cell.", "method": "Plane-wave PAW DFT in our DFT code, with a smooth cutoff centred on 570 eV, a Γ-centred 3×3 mesh, a dipole correction, and Gaussian smearing of 0.02 eV, extrapolated to zero. Slabs and gases were relaxed in r²SCAN+rVV10. RPBE, rev-vdW-DF2 and HSE06 are single points on the r²SCAN+rVV10 structures and lattice, and of those only rev-vdW-DF2 has dispersion. The cell keeps the untreated lattice, so a modified layer can be strained. Energies have no zero-point, thermal or spin–orbit terms, and none is a barrier. Each slab's energy had a search for lower electronic states, spin-polarised ones included (a lighter one in HSE06). Each gas is the lowest of a few shapes, in each functional's own lowest spin, which needn't be the measured ground state.", "starting_surface": "H₁₂Si₇₅, over 153.5 Å². The slab was cut from the bulk crystal, with 3 bilayers, adatoms on T4 sites and an H-capped back. The lowest bilayer and its H are held. The (2×2) pattern is a model of the real face's larger 7×7 reconstruction.", "search": "Basin hopping with short anneals, on the learned potentials PET-MAD-XS and PET-MAD-S (1.6), which have no spin, tried 22,731 structures, with the added atoms on the surface, in its bonds and beneath it. From the lowest, 400 more were tried on another learned potential. The lowest structures with other added elements were also tried here, first on a learned potential. The surface's own atoms could move, but none was added or lost. A structure didn't count if a molecule had come off (but for a hydride that hydrogen bonds hold), if two like added atoms had bonded, if one lay among the held atoms, or if it stood over 6 Å above the starting top. DFT calculated 20 of them and relaxed 9, with PET-MAD-S choosing the optimiser's steps. The lowest in this cell needn't be the real surface's form, nor one that it can reach.", "known_errors": "This kind's check against measurements passed for structures, and missed for energies and levels. In r²SCAN+rVV10, 25 bond lengths of adatoms on metals, Si and Ge were off by a mean 1.3% (0.03 Å), and the commonest site was right in all 30 layers, though for I on Ni(100) the lowest structure was a rebuilt one, and not the measured overlayer. It overbound H, O, Cl and I on metals by a mean 12% of the bond to the free atom (0.41 eV in 14 cases, against a mark of 8%), and by 28% in the four with a halogen. On those 14, rev-vdW-DF2 erred by 12% and RPBE by 5%. They take the lowest calculated coverage, which can be below the measured one. In r²SCAN+rVV10, eight changes of a work function, ionisation energy or electron affinity were off by a mean 38% (0.51 eV, against a mark of 25%), and 11 of 12 measured signs were right. The largest error was 87% (2.6 eV), for O on diamond, where the search found a rebuilt layer that the real surface needn't have. No binding energy was checked on a semiconductor. Against nine measured enthalpies of reactions among main-group gases, the bare electronic energies were off by a mean 2% (0.16 eV) in r²SCAN+rVV10, 8% in RPBE, 5% in rev-vdW-DF2 and 2% in HSE06. Against four of tungsten's fluorides, which also lack spin–orbit coupling, r²SCAN+rVV10 overbound by a mean 7% (0.9 eV). Removal energies haven't been checked against measurements, and aren't etch rates. They can jump by several eV between coverages, with how well the hole heals. Of about 1,600 whose remaining atoms another calculation also reached, a fifth were over 10% lower with the rest in its lowest known form. RPBE's removal energies can be far below the others'. In one test each on Si, TiN and HfO₂, relaxing the slabs in RPBE at its own volume raised them by 1, 5 and 19% (up to 0.65 eV), which closed under a fifth of that difference. A second search, twice as hard and from another seed, ended over 0.05 eV a cell above or below the first in 3 of 78 plain overlayers, and in 33 of 76 rebuilt layers. Those 33 differed by a median 3% of the mean reaction energy (0.04 eV), and four by over 10%. On the same structures and one k-point, VASP differed from our DFT code by a mean 0.7% in both 173 reaction energies (0.01 eV) and 100 removal energies (0.03 eV). Lower structures can still have been missed. A rebuilt layer's shift of levels depends on the structure that its search ended in, which all the methods share. In 76 such layers a second search moved it by a mean 22% (0.24 eV) in r²SCAN+rVV10, and by up to 2 eV, with a change of sign. It moved 78 plain overlayers' shifts by a mean 4%, and seven of those by 0.05 to 0.5 eV.", "lowest_structure_in_r²SCAN+rVV10": "Back bonds broken in the cell: 12. Added atoms that lie beneath a neighbour: 0. Atoms other than H, N, O, S and halogens that lie over 1.2 Å from the starting places that they best match: 4 Si (up to 3.8 Å; 1 lifted by over 1.5 Å, and at most 3.1).", "reaction_energies_eV (negative is downhill)": [{"reaction": "1/2 H₂(g) → H(surface)", "mean_from_the_starting_surface": {"r²SCAN+rVV10": -0.51, "RPBE": -0.37, "rev-vdW-DF2": -0.44, "HSE06": -0.52}, "methods_on_its_sign": "they agree", "mean_from_18_to_24_in_the_cell": {"r²SCAN+rVV10": 0.13, "RPBE": 0.22, "rev-vdW-DF2": 0.14, "HSE06": 0.14}}, {"reaction": "H(g) → H(surface)", "mean_from_the_starting_surface": {"r²SCAN+rVV10": -2.84, "RPBE": -2.66, "rev-vdW-DF2": -2.87, "HSE06": -2.79}, "methods_on_its_sign": "they agree"}], "taking_off_an_atom": {"about": "The energy to take one atom of the surface into the gas, alone or with ligands from within 5 Å. PET-MAD-S ranked up to 12 unlike atoms that have enough within that reach, mostly with only their own and the nearest others, and DFT relaxed what the easiest of those left behind. That had no further search, so each value is an upper bound on its reaction's energy in this cell. A lone atom was taken from a modified site. Bonds and moves are net changes, since a like atom can drop into the hole. Only these products were tried.", "from_this_surface": [{"leaves_as": "SiH₃(g)", "its_unpaired_electrons_in_r²SCAN+rVV10": 1, "energy_eV": {"r²SCAN+rVV10": 2.8, "RPBE": 2.27, "rev-vdW-DF2": 2.83, "HSE06": 2.67}, "methods_on_the_sign": "they agree", "bonds_cut": {"Si–Si": 1}, "its_ligands": "It had 3 of its 3 ligands already.", "atoms_tried": 12, "largest_move_of_the_rest_Å": 2.22}, {"leaves_as": "SiH₂(g)", "its_unpaired_electrons_in_r²SCAN+rVV10": 0, "energy_eV": {"r²SCAN+rVV10": 2.91, "RPBE": 2.25, "rev-vdW-DF2": 2.66, "HSE06": 2.58}, "methods_on_the_sign": "they agree", "bonds_cut": {"Si–Si": 1, "Si–H": 1}, "net_bonds_gained_by_the_rest": {"Si–H": 1}, "its_ligands": "It had 2 of its 2 ligands already.", "atoms_tried": 12, "largest_move_of_the_rest_Å": 1.74}, {"leaves_as": "SiH₄(g)", "its_unpaired_electrons_in_r²SCAN+rVV10": 0, "energy_eV": {"r²SCAN+rVV10": 0.8, "RPBE": 0.22, "rev-vdW-DF2": 0.77, "HSE06": 0.5}, "methods_on_the_sign": "they agree", "bonds_cut": {"Si–H": 1, "Si–Si": 1}, "net_bonds_gained_by_the_rest": {"Si–Si": 1}, "its_ligands": "It had 3 of its 4 ligands, and took 1 from other atoms.", "atoms_tried": 12, "largest_move_of_the_rest_Å": 1.64}], "from_the_starting_surface": [{"leaves_as": "Si(g)", "its_unpaired_electrons_in_r²SCAN+rVV10": 2, "energy_eV": {"r²SCAN+rVV10": 5.23, "RPBE": 4.85, "rev-vdW-DF2": 5.2, "HSE06": 5.11}, "methods_on_the_sign": "they agree", "bonds_cut": {"Si–Si": 4}, "atoms_tried": 5, "largest_move_of_the_rest_Å": 0.53}]}, "the_modified_layer": {"about": "All in r²SCAN+rVV10, as means over each group. For the surface's own atoms, two numbers are the values before and after the modification. Bonds are judged by distance. A back bond joins two of the starting surface's atoms, other than H and terminal groups, and counts as broken once it's 25% longer or another atom has gone into it. ICOHP (more negative for a stronger covalent bond, and not a bond energy) and the bond order ICOBI come from our DFT code's own, still provisional projection, and compare only between bonds of the same elements. Bader's charges are left out where their basins are in doubt. Löwdin's depend on the projection, and show only trends.", "added_atoms": [{"atoms": "24 H, bonded to 1 Si", "height_over_those_Å": 0.8, "Bader_charge_e": -0.67, "Löwdin_charge_e": -0.06, "H–Si": {"length_Å": 1.488, "ICOHP_eV": -6.04, "ICOBI": 0.95}}], "lowest_and_highest_added_atom_over_the_starting_top_Å": [-2.91, 2.1], "mean_distance_to_the_nearest_like_added_atom_Å": {"H": 2.43}, "the_surface's_atoms": [{"atoms": "10 Si, bonded to 1 H of the added atoms", "rise_Å": -0.07, "Bader_charge_e": [0.03, 0.67], "change_of_Löwdin_charge_e": 0.15, "back_bonds_an_atom": {"before": 3.7, "kept": 3.0, "broken": 0.7}, "kept_back_bonds": {"to": "Si", "length_Å": [2.384, 2.343], "ICOHP_eV": [-5.17, -5.58], "ICOBI": [0.903, 0.941]}}, {"atoms": "1 Si, bonded to 2 H of the added atoms", "rise_Å": 0.42, "Bader_charge_e": [-0.13, 1.35], "change_of_Löwdin_charge_e": 0.2, "back_bonds_an_atom": {"before": 4.0, "kept": 2.0, "broken": 2.0}, "kept_back_bonds": {"to": "Si", "length_Å": [2.394, 2.341], "ICOHP_eV": [-4.89, -5.56], "ICOBI": [0.858, 0.951]}}, {"atoms": "3 Si, bonded to 3 H of the added atoms", "rise_Å": 1.23, "Bader_charge_e": [0.13, 2.07], "change_of_Löwdin_charge_e": 0.24, "back_bonds_an_atom": {"before": 4.0, "kept": 1.0, "broken": 3.0}, "kept_back_bonds": {"to": "Si", "length_Å": [2.47, 2.346], "ICOHP_eV": [-4.28, -5.48], "ICOBI": [0.852, 0.966]}}, {"atoms": "1 lifted Si, bonded to 3 H of the added atoms", "rise_Å": 3.09, "Bader_charge_e": [0.05, 2.06], "change_of_Löwdin_charge_e": 0.33, "back_bonds_an_atom": {"before": 4.0, "kept": 1.0, "broken": 3.0}, "kept_back_bonds": {"to": "Si", "length_Å": [2.354, 2.347], "ICOHP_eV": [-5.51, -5.52], "ICOBI": [0.965, 0.972]}}], "broken_back_bonds_in_the_cell": 12}, "levels_eV": {"about": "The edges are the highest filled and lowest empty levels on the mesh, from the vacuum over the top face. The whole slab's are often states of its untreated back. They are a thin slab's, which may be surface states, and aren't the bulk's ionisation energy or electron affinity.", "edges": {"r²SCAN+rVV10": {"before": {"whole_slab": [-5.07, -4.35]}, "after": {"whole_slab": [-4.99, -3.68]}}, "HSE06": {"before": {"whole_slab": [-5.21, -4.15]}, "after": {"whole_slab": [-5.24, -3.51]}}}, "rise_of_the_vacuum_level_over_the_held_atoms'_potential": {"r²SCAN+rVV10": -0.2, "RPBE": -0.13, "rev-vdW-DF2": -0.14, "HSE06": -0.11}}, "other_structures": {"others_that_r²SCAN+rVV10_relaxed_to_within_0.01_to_0.2_eV_a_cell": 1}, "structure": {"about": "Relaxed in r²SCAN+rVV10, in Cartesian Å, and without its 36 deepest atoms.", "cell": [[13.315, 0.0, 0.0], [-6.657, 11.531, 0.0], [0.0, 0.0, 29.0]], "added": ["H -1.21 2.87 13.83", "H 11.67 0.50 13.65", "H 3.44 0.40 13.62", "H -4.81 10.11 13.59", "H -2.31 9.21 13.46", "H -0.45 10.75 13.44", "H 4.47 6.54 13.43", "H 5.63 4.42 13.43", "H 1.09 0.86 13.36", "H 6.88 6.49 13.35", "H 9.88 2.08 13.32", "H -0.06 8.37 13.29", "H 2.76 4.77 12.19", "H 5.57 1.91 12.06", "H -1.12 5.77 12.05", "H 5.55 9.58 12.05", "H 8.90 7.64 12.02", "H 2.19 11.46 12.02", "H 8.82 3.92 12.01", "H 2.22 7.71 12.01", "H 1.70 2.89 11.19", "H 0.07 1.90 10.80", "H 1.67 1.07 10.22", "H 1.06 2.07 8.82"], "others": ["Si 11.33 1.84 13.10", "Si -4.48 11.44 13.02", "Si 5.64 5.81 12.89", "Si -0.96 9.48 12.89", "Si 2.41 4.15 10.87", "Si 11.91 1.90 10.82", "Si -4.33 11.36 10.67", "Si 5.55 1.90 10.56", "Si -1.11 5.75 10.55", "Si 5.55 9.59 10.55", "Si -1.07 9.56 10.55", "Si 5.58 5.77 10.54", "Si 8.89 7.66 10.53", "Si 2.20 11.50 10.52", "Si 8.85 3.87 10.52", "Si 2.23 7.70 10.51", "Si -2.17 11.48 9.80", "Si 11.07 3.84 9.80", "Si 4.47 3.84 9.79", "Si 1.11 5.77 9.79", "Si 4.42 11.51 9.79", "Si 7.77 1.91 9.78", "Si 7.78 9.57 9.78", "Si 4.45 7.67 9.77", "Si -2.21 7.67 9.76", "Si 1.12 9.59 9.73", "Si 7.77 5.77 9.73", "Si -2.22 11.52 7.44", "Si 11.09 3.83 7.44", "Si 4.43 3.84 7.43", "Si 1.12 5.76 7.43", "Si 11.10 0.00 7.43", "Si -5.54 9.61 7.43", "Si 7.76 1.92 7.43", "Si 4.44 7.69 7.42", "Si -2.21 7.68 7.41", "Si 1.11 9.61 7.39", "Si 7.77 5.77 7.39", "Si 1.10 1.96 7.34", "Si 0.00 0.00 6.64", "Si 3.34 1.92 6.64", "Si 9.98 1.92 6.64", "Si 6.65 3.84 6.64", "Si -3.32 9.60 6.64", "Si 3.33 5.76 6.63", "Si 6.65 0.00 6.63", "Si 0.01 7.68 6.63", "Si 9.99 5.76 6.63", "Si 3.34 9.61 6.63", "Si 6.66 7.70 6.63", "Si -0.02 3.87 6.61"]}, "run_times": ["r²SCAN+rVV10 relaxation of the starting surface in our DFT code, with other functionals' single points (87 atoms): 509 s on 16 vCPUs (AMD EPYC).", "r²SCAN+rVV10 relaxations of a gas in our DFT code, with other functionals' single points, 6 runs (1 to 5 atoms): 29 to 470 s each on 8 vCPUs (AMD EPYC).", "r²SCAN+rVV10 relaxations with the treatment undone, in our DFT code (87 atoms): 296 s on 16 vCPUs (AMD EPYC 9755).", "r²SCAN+rVV10 relaxations of the surfaces that products leave behind, in our DFT code, with other functionals' single points, 2 runs (86 to 107 atoms): 1,273 to 3,475 s each on 16 vCPUs (AMD EPYC).", "HSE06 single points in our DFT code, from r²SCAN+rVV10's states (87 atoms): 68 s on one H100.", "basin hopping on the learned potentials PET-MAD-XS and PET-MAD-S (1.6), 2 runs (111 atoms): 2,120 to 3,522 s each on 16 vCPUs (AMD EPYC).", "random changes to structures, with no calculation, 2 runs: 7 to 8 s each on 4 vCPUs (AMD EPYC, Intel Xeon).", "relaxations with a learned potential, and not DFT, 3 runs (111 atoms): 1 to 37 s each on one shared H100.", "r²SCAN+rVV10 relaxations of a coverage's candidates in our DFT code, with other functionals' single points (111 atoms): 1,274 s on 16 vCPUs (AMD EPYC).", "HSE06 single points in our DFT code, from r²SCAN+rVV10's states (111 atoms): 102 s on one H200.", "a look for atoms to remove, on the learned potential PET-MAD-S (1.6): 121 s on 16 vCPUs (Intel Xeon)."]}